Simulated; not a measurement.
{"formula": "HfO2", "space_group": "C2/m", "property": "electric field gradients and quadrupole couplings", "method": {"name": "r²SCAN", "program": "dft", "known_error": "In our tests on 74 crystals, 83 quadrupole couplings of various elements lay typically 10% from the measured ones, and within 25% four times in five, though small ones can be far off."}, "notes": ["The gradients are for atoms at rest. Vzz is the tensor's principal value of largest size. A coupling is the size of eQVzz/h, for the isotope's tabulated quadrupole moment Q (Stone, IAEA, INDC(NDS)-0833, 2021). A site's number counts its element's sites in the structure's order.", "Spin–orbit coupling is left out, which can move the gradients at and beside Hf. In our tests it moved some heavy elements' by next to nothing, and Bi's in Bi₂Se₃ by over half.", "The remaining notes are on the crystal's structure and ground state.", "The gap in r²SCAN is typically 20 to 30% too narrow, by our tests."], "caution": "Some of these results are doubtful; see the notes after them.", "structure": {"cell": {"a": 13.132, "b": 3.963, "c": 6.994, "beta": 107.14}, "sites": [["Hf", "4i", 0.101, 0, 0.211], ["Hf", "4i", 0.1932, 0, 0.7876], ["O", "4i", 0.0591, 0, 0.8775], ["O", "4i", 0.1302, 0, 0.5037], ["O", "4i", 0.261, 0, 0.1468], ["O", "4i", 0.3567, 0, 0.7926]], "relaxed_in": "r²SCAN", "starting_structure": "a calculated one from the Alexandria database"}, "values": {"sites": {"Hf1": {"Vzz_1e21_V_per_m2": 12.8, "asymmetry": 0.37, "isotope": "177Hf", "quadrupole_coupling_size_MHz": 1044, "highest_NQR_line_MHz": 221}, "Hf2": {"Vzz_1e21_V_per_m2": -8.0, "asymmetry": 0.58, "isotope": "177Hf", "quadrupole_coupling_size_MHz": 652, "highest_NQR_line_MHz": 135}, "O1": {"Vzz_1e21_V_per_m2": -0.56, "asymmetry": 0.91, "Vzz_axis": "towards a neighbouring Hf", "isotope": "17O", "quadrupole_coupling_size_MHz": 0.344, "highest_NQR_line_MHz": 0.092}, "O2": {"Vzz_1e21_V_per_m2": 0.42, "asymmetry": 0.82, "Vzz_axis": "along a", "isotope": "17O", "quadrupole_coupling_size_MHz": 0.263, "highest_NQR_line_MHz": 0.072}, "O3": {"Vzz_1e21_V_per_m2": -0.87, "asymmetry": 0.04, "Vzz_axis": "at 72° to its shortest bond (to Hf)", "isotope": "17O", "quadrupole_coupling_size_MHz": 0.537, "highest_NQR_line_MHz": 0.161}, "O4": {"Vzz_1e21_V_per_m2": -2.15, "asymmetry": 0.58, "Vzz_axis": "at 87° to its shortest bond (to Hf)", "isotope": "17O", "quadrupole_coupling_size_MHz": 1.33, "highest_NQR_line_MHz": 0.377}}}, "ground_state": {"method": "r²SCAN", "program": "dft", "energy_above_hull_meV_per_atom": 82, "magnetic_order": "none"}, "notes_on_the_results": {"notes": ["By Löwdin's projections, O1's p orbital along the axis of Vzz holds 1.69 electrons, and the two across it 1.66 each on average; O3's p orbital along the axis of Vzz holds 1.70 electrons, and the two across it 1.67 each on average; O4's p orbital along the axis of Vzz holds 1.71 electrons, and the two across it 1.66 each on average. These counts move charge from anions to cations, so they compare only between sites with like neighbours, and to about 0.03 electron. In our tests an imbalance of under 0.2 electron followed the gradient poorly.", "Where the asymmetry is near 1, Vzz's sign and axis say little.", "The remaining notes are on the crystal's structure and ground state.", "The crystal lies 82 meV per atom above another structure of this formula, a measured one (COD 1528988) in space group P2_1/c."]}, "run_times": {"this_property": ["r²SCAN single point with electric field gradients (12 atoms, 240 k-points): 25 s on 4 vCPUs (Intel Xeon).", "r²SCAN single point (12 atoms, 240 k-points): 33 s on 4 vCPUs (Intel Xeon).", "Together these used 3.9 vCPU-minutes."]}}